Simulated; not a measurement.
{"formula": "Rb2Li2CeO4", "space_group": "C2/m", "property": "effective masses", "method": {"name": "r²SCAN without spin–orbit coupling or phonons, as the bare bands' conductivity masses, averaged over each edge's carriers at 300 K", "program": "The DFT code and BoltzTraP2 26.3.1"}, "notes": ["A carrier's mass is the harmonic mean over directions.", "The distance to the next band is the least at one k-point, among the states within 0.1 eV of the edge.", "A density-of-states mass gives the effective density of states at 300 K, and can lie under the conductivity mass where a band isn't parabolic.", "Values are capped at 50 mₑ. A heavier mass is only rough, and the interpolation's noise can make it far too light.", "Coordinates of k are in the reciprocal axes of the conventional cell.", "The remaining notes are on the crystal's structure and ground state.", "The gap in r²SCAN is typically 20 to 30% too narrow, by our tests."], "caution": "Some of these results are doubtful; see the notes after them.", "values": {"electron_mass_mₑ": 29, "electron_masses_by_direction_mₑ": {"along b": 12, "at 2° from c": "over 50", "at 2° from the normal to the bc plane": "over 50"}, "electron_density_of_states_mass_mₑ": 18, "effective_density_of_conduction_states_at_300_K_per_cm3": 2e+21, "conduction_bottom_at": "Γ", "distance_to_the_next_conduction_band_eV": 0.18, "hole_mass_mₑ": 6.0, "hole_masses_by_direction_mₑ": {"normal to the bc plane": 3.1, "along b": 9.1, "along c": 14}, "hole_density_of_states_mass_mₑ": 11, "effective_density_of_valence_states_at_300_K_per_cm3": 9.4e+20, "valence_top_at": "zone-boundary point k = (0, 0, 0.5)", "distance_to_the_next_valence_band_eV": 0.09}, "structure": {"cell": {"a": 12.557, "b": 3.549, "c": 6.588, "beta": 110.46}, "sites": [["Rb", "4i", 0.1418, 0, 0.5695], ["Li", "4i", 0.3172, 0, 0.017], ["Ce", "2a", 0, 0, 0], ["O", "4i", 0.19, 0, 0.125], ["O", "4i", 0.4797, 0, 0.2059]], "relaxed_in": "r²SCAN", "starting_structure": "a calculated one from the Alexandria database"}, "ground_state": {"method": "r²SCAN", "program": "dft", "energy_above_hull_meV_per_atom": 0, "magnetic_order": "none"}, "notes_on_the_results": {"notes": ["Electrons, whose edge lies at Γ: 11.7 mₑ along b, 71 at 2° from c and 410 at 2° from the normal to the bc plane, with a harmonic mean of 29.3. Their density-of-states mass, with all bands and valleys, is 18.5 mₑ. At the edge's own wavevector, the next band lies 0.21 eV higher. Among the states within 0.1 eV of the edge, that vertical distance falls to about 0.18 eV.", "HSE06 puts the valence top at zone-boundary point k = (1, 0, −0.5), so the holes' masses may differ from these.", "The conduction band may be cerium's 4f, which r²SCAN misplaces."], "on_the_method": {"known_error": "We have no test on bands as narrow as its electrons' and holes', whose masses depend strongly on the functional, and whose real carriers often hop as small polarons."}}, "run_times": {"this_property": ["r²SCAN single point with band energies, 2 runs (9 atoms, 80 k-points): 12 s (bands at 121 k-points) and 13 s (bands at 111 k-points) on 4 vCPUs (Intel Xeon).", "r²SCAN single point with band energies, 3 runs (9 atoms, 80 k-points): from 12 s to 16 s (both of those: bands at 320 k-points) on 16 vCPUs (Intel Xeon), summing to 44 s.", "BoltzTraP2, band interpolation and Boltzmann transport (9 atoms, 8 bands, 485 irreducible k-points): 10 s on 4 vCPUs (Intel Xeon).", "Together these used 14 vCPU-minutes."]}}